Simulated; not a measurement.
{"property": "hyperfine couplings of a paramagnetic defect, as ESR and ENDOR would see them", "host": "α-quartz SiO₂", "formula": "SiO2", "defect": "Sn on a site of Si", "symbol": "Sn_Si", "charge": -1, "spin_S": "1/2", "method": "Every coupling is calculated by DFT, and not measured, in the plane-wave PAW program VASP 6.6.1 (a patched build), with the tensors as in Szász, Hornos, Marsman and Gali (Phys. Rev. B 88, 075202). Each is under its method's name: the screened hybrid HSE06; DD-PBE0, an unscreened hybrid with a share of 1/ε∞ = 0.417 of exact exchange (with ε∞ from r²SCAN in our DFT code); the meta-GGA r²SCAN; or the GGA PBEsol. With less exact exchange a trapped carrier tends to spread further. The cell has 144 sites, on r²SCAN's lattice from our DFT code, with the Γ point alone, a cutoff of 400 eV and the PAW files O, Si_GW and Sn_d_GW. The starting structure and the spin came from an earlier search over sites, shapes and spins, in r²SCAN and HSE06 in our DFT code. HSE06 relaxed it at that spin, aiming at forces under 0.05 eV/Å. Each method was then made self-consistent at that one structure and spin, from HSE06's orbitals. The contact term includes VASP's perturbative term for the core's polarisation at O, which VASP finds with a GGA's potential in every method. It leaves out the frozen core's polarisation at Si and Sn. The calculation is scalar-relativistic, with no spin–orbit coupling, and so has no g shift and no orbital term. It has no vibrations either. Nuclear spins, moments and abundances are from EasySpin's table, after Stone (IAEA INDC(NDS)-0658 and 0650).", "lab_check": "For nuclei other than transition-metal guests' own, the method passed its check against 73 measured couplings of 45 centres: HSE06's median error in a coupling's size was 7%, with 65 within 30%. DD-PBE0's was 7%, r²SCAN's 10% and PBEsol's 19%. HSE06's median error in 16 measured quadrupole couplings' sizes was 8%, and 58 of 71 centres had the point group of their source's model. Signs weren't checked, and many of the measured values were read from abstracts or from others' tables. Another 8 measured centres have no finished calculation.", "known_error": "In tests in HSE06 on a few centres, the largest coupling of the atom with the most spin changed by up to 7% in a cell twice as large (5 centres, in SiC, AlN, Si₃N₄ and HfO₂), by up to 3% with a higher cutoff and finer grids (9 centres), and by under 1% when relaxed further (10). In the first two of those tests, weaker couplings changed by up to 11% and 6%. All of those were at the Γ point. For five more centres in smaller cells of InGaZnO₄, In₂O₃ and ZnO, three of them at a mean-value point, the higher cutoff and finer grids changed none by over 4%. In narrower gaps the spin reaches further, and the errors are larger: for Se⁺ in Si, in PBEsol, 512 sites on a mesh changed the nearest Si's coupling by about 20%, and a weaker one by over a factor of two. Each PAW file was tested on a few small radicals or free ions, against all-electron X2C in PySCF in the same functional, with the coupling's operator by our own code. Each isotope below has VASP's error in a for the worst test with s-like spin, and for the worst with pure p or d spin, whose a comes from polarisation alone, where there was such a test. Those errors are percentages of the all-electron HSE06 value, and a positive one lies on the side away from zero. With p or d spin, much of r²SCAN's and PBEsol's difference from HSE06 in a is this error in the core's treatment, so b and the atoms' spins compare the functionals more fairly. The field gradients weren't tested in that way. Quadrupole couplings of B, Zn, Ga, Ge and In may be somewhat off. Searching 61 defects again, with three times the random moves, found a lower state at 7 of their 183 stable charges (4%).", "definitions": "Couplings are for H = S·A·I, with the state's whole spin S, and include the sign of the isotope's magnetic moment. The isotropic part a is the contact term. The axial part b is half of the dipolar principal value of largest size, so an axial tensor has a + 2b along its axis and a − b across it. At g = 2, 28.0 MHz splits a line by 1 mT. Vzz is the electric field gradient's principal value of largest size, and η is |Vxx − Vyy|/|Vzz|. In the methods other than HSE06, b and Vzz are from the principal values whose axes lie nearest to HSE06's. An atom's spin is the net spin, in electrons, of all the space that is nearer to it than to any other atom, so a vacancy's is shared among its neighbours. The parts by angular momentum are those within its PAW sphere, which misses much of a diffuse orbital and can take in some of a neighbour's. Places are in Å from the defect's middle. They and the axes are in the Cartesian frame of the primitive cell below. A small v is a vacancy.", "notes": ["The search met a lower state, at this charge or another, in which the host had rearranged further or another defect had formed. That state wasn't taken as a start."], "structure_in_HSE06": {"in_words": "One Sn lies 0.37 Å from a 4-fold site of Si, with 4 O at 1.98 to 2.07 Å.", "atoms_as_element_x_y_z_spin": ["Sn 0.00 0.00 0.00 0.44", "O 1.91 0.06 0.49 0.04", "O 0.13 -1.45 -1.35 0.02", "O 0.06 1.54 -1.33 0.18", "O -0.87 -1.21 1.43 0.19", "O -0.81 2.53 -3.50 0.01"]}, "spin_on_all_atoms_by_element": {"HSE06": {"O": 0.54, "Si": 0.01, "Sn": 0.44}, "DD-PBE0": {"O": 0.53, "Si": 0.01, "Sn": 0.46}, "r²SCAN": {"O": 0.55, "Si": 0.01, "Sn": 0.44}, "PBEsol": {"O": 0.57, "Si": 0.03, "Sn": 0.4}}, "isotopes": {"¹¹⁹Sn": {"I": "1/2", "γ/2π_MHz/T": -15.966, "natural_abundance_percent": 8.59, "tests_on_radicals": {"with s-like spin": {"all_electron_a_in_HSE06_MHz": -4108, "VASP's_error_percent": {"HSE06": -2, "r²SCAN": -3, "PBEsol": 4}}, "with pure p spin": {"all_electron_a_in_HSE06_MHz": -1134, "VASP's_error_percent": {"HSE06": -9, "r²SCAN": -22, "PBEsol": 8}}, "VASP's_error_in_b_in_HSE06_percent": 0}}, "¹⁷O": {"I": "5/2", "γ/2π_MHz/T": -5.774, "Q_barn": -0.0256, "natural_abundance_percent": 0.038, "tests_on_radicals": {"with s-like spin": {"all_electron_a_in_HSE06_MHz": -275, "VASP's_error_percent": {"HSE06": 3, "r²SCAN": 15, "PBEsol": 6}}, "with pure p spin": {"all_electron_a_in_HSE06_MHz": -58.8, "VASP's_error_percent": {"HSE06": 5, "r²SCAN": 69, "PBEsol": 19}}, "VASP's_error_in_b_in_HSE06_percent": 2}}, "²⁹Si": {"I": "1/2", "γ/2π_MHz/T": -8.465, "natural_abundance_percent": 4.6832, "tests_on_radicals": {"with s-like spin": {"all_electron_a_in_HSE06_MHz": -416, "VASP's_error_percent": {"HSE06": 1, "r²SCAN": -5, "PBEsol": 2}}, "with pure p spin": {"all_electron_a_in_HSE06_MHz": -145, "VASP's_error_percent": {"HSE06": 3, "r²SCAN": -15, "PBEsol": 8}}, "VASP's_error_in_b_in_HSE06_percent": -1}}}, "about_the_shells": "No symmetry was imposed on the runs. The approximate point group has those of the crystal's operations that keep the nearby atoms within 0.07 Å (0.2 Å in a flexible network, if its bonds match), and the main spins and their couplings within 15%, in HSE06 or on a mesh if one was run. Spins and tensors are averaged over it, since the supercell and its k-point often have less symmetry than the defect. Where they split like nuclei by more than that, the group found is too low. A shell is the nuclei of one element that lie about as far from the defect's middle and whose principal values match within about 5% of the largest, by symmetry or by chance. Its values are their mean, and its place, neighbours and axis are those of one of them. Only the defect's own atoms, those with the most spin and the most strongly coupled are given, and none that lies nearly as close to the defect's image in the next cell. The values are for one frozen structure, whose spin can be gathered on fewer atoms than ESR finds. A real centre that hops or tunnels between like distortions shows their average, and one on another of the host's sites may differ.", "approximate_point_group": "C1", "shells": [{"nucleus": "¹¹⁹Sn", "count": 1, "role": "the defect's own and the one with the most spin in HSE06", "place_Å": "0.00 0.00 0.00", "neighbours": "4 O at 1.98 to 2.07 Å", "spin_on_each_atom": {"HSE06": 0.444, "DD-PBE0": 0.461, "r²SCAN": 0.437, "PBEsol": 0.404}, "spin_in_its_sphere_in_HSE06": {"s": 0.301, "p": 0.078, "d": 0.021, "f": 0.012}, "isotropic_a_MHz": {"HSE06": -14667, "DD-PBE0": -14802, "r²SCAN": -15487, "PBEsol": -14064}, "axial_b_MHz": {"HSE06": -178, "DD-PBE0": -199, "r²SCAN": -171, "PBEsol": -139}, "principal_values_in_HSE06_MHz": [-15022, -14524, -14455], "axis_of_b_in_HSE06": "0.73 -0.56 -0.38"}, {"nucleus": "¹⁷O", "count": 1, "place_Å": "0.06 1.54 -1.33", "from_the_nearest_atom_with_the_most_spin_Å": 2.03, "neighbours": "1 Si at 1.59 Å and 1 Sn at 2.03 Å", "spin_on_each_atom": {"HSE06": 0.177, "DD-PBE0": 0.176, "r²SCAN": 0.179, "PBEsol": 0.18}, "spin_in_its_sphere_in_HSE06": {"s": 0.015, "p": 0.14}, "isotropic_a_MHz": {"HSE06": -123, "DD-PBE0": -130, "r²SCAN": -129, "PBEsol": -114}, "core's_part_of_a_in_HSE06_MHz": 22.5, "axial_b_MHz": {"HSE06": -28.6, "DD-PBE0": -28.8, "r²SCAN": -28.8, "PBEsol": -27.7}, "principal_values_in_HSE06_MHz": [-181, -94.9, -94.5], "axis_of_b_in_HSE06": "-0.33 -0.57 0.75", "quadrupole_coupling_eQVzz/h_MHz": {"HSE06": 3.59, "DD-PBE0": 3.62, "r²SCAN": 3.4, "PBEsol": 3.47}, "η_in_HSE06": 0.82}, {"nucleus": "¹⁷O", "count": 1, "place_Å": "-0.87 -1.21 1.43", "from_the_nearest_atom_with_the_most_spin_Å": 2.07, "neighbours": "1 Si at 1.59 Å and 1 Sn at 2.07 Å", "spin_on_each_atom": {"HSE06": 0.189, "DD-PBE0": 0.187, "r²SCAN": 0.189, "PBEsol": 0.19}, "spin_in_its_sphere_in_HSE06": {"s": 0.014, "p": 0.153}, "isotropic_a_MHz": {"HSE06": -117, "DD-PBE0": -124, "r²SCAN": -122, "PBEsol": -107}, "core's_part_of_a_in_HSE06_MHz": 24.9, "axial_b_MHz": {"HSE06": -31.4, "DD-PBE0": -31.7, "r²SCAN": -31.3, "PBEsol": -29.9}, "principal_values_in_HSE06_MHz": [-180, -85.7, -85.4], "axis_of_b_in_HSE06": "0.20 0.79 -0.58", "quadrupole_coupling_eQVzz/h_MHz": {"HSE06": 3.7, "DD-PBE0": 3.7, "r²SCAN": 3.53, "PBEsol": 3.61}, "η_in_HSE06": 0.74}, {"nucleus": "¹⁷O", "count": 1, "place_Å": "1.91 0.06 0.49", "from_the_nearest_atom_with_the_most_spin_Å": 1.98, "neighbours": "1 Si at 1.58 Å and 1 Sn at 1.98 Å", "spin_on_each_atom": {"HSE06": 0.04, "DD-PBE0": 0.037, "r²SCAN": 0.04, "PBEsol": 0.045}, "spin_in_its_sphere_in_HSE06": {"s": 0.005, "p": 0.028}, "isotropic_a_MHz": {"HSE06": -46.1, "DD-PBE0": -44.5, "r²SCAN": -46.3, "PBEsol": -49.3}, "core's_part_of_a_in_HSE06_MHz": 4.07, "axial_b_MHz": {"HSE06": -6.27, "DD-PBE0": -6.04, "r²SCAN": -6.23, "PBEsol": -6.57}, "principal_values_in_HSE06_MHz": [-58.7, -40.0, -39.8], "axis_of_b_in_HSE06": "0.98 -0.17 -0.12", "quadrupole_coupling_eQVzz/h_MHz": {"HSE06": -4.63, "DD-PBE0": -4.68, "r²SCAN": -4.38, "PBEsol": -4.47}, "η_in_HSE06": 0.52}, {"nucleus": "¹⁷O", "count": 1, "place_Å": "0.13 -1.45 -1.35", "from_the_nearest_atom_with_the_most_spin_Å": 1.99, "neighbours": "1 Si at 1.57 Å and 1 Sn at 1.99 Å", "spin_on_each_atom": {"HSE06": 0.021, "DD-PBE0": 0.019, "r²SCAN": 0.021, "PBEsol": 0.025}, "spin_in_its_sphere_in_HSE06": {"s": 0.005, "p": 0.012}, "isotropic_a_MHz": {"HSE06": -43.4, "DD-PBE0": -40.4, "r²SCAN": -42.8, "PBEsol": -49.4}, "core's_part_of_a_in_HSE06_MHz": 1.2, "axial_b_MHz": {"HSE06": -2.96, "DD-PBE0": -2.79, "r²SCAN": -2.89, "PBEsol": -3.24}, "principal_values_in_HSE06_MHz": [-49.3, -40.5, -40.4], "axis_of_b_in_HSE06": "-0.30 0.70 0.65", "quadrupole_coupling_eQVzz/h_MHz": {"HSE06": -5.16, "DD-PBE0": -5.22, "r²SCAN": -4.89, "PBEsol": -4.97}, "η_in_HSE06": 0.36}, {"nucleus": "¹⁷O", "count": 1, "place_Å": "-0.42 2.29 2.38", "from_the_nearest_atom_with_the_most_spin_Å": 3.33, "neighbours": "2 Si at 1.61 to 1.62 Å", "spin_on_each_atom": {"HSE06": 0.037, "DD-PBE0": 0.039, "r²SCAN": 0.038, "PBEsol": 0.036}, "spin_in_its_sphere_in_HSE06": {"s": 0.002, "p": 0.007}, "isotropic_a_MHz": {"HSE06": -20.1, "DD-PBE0": -20.2, "r²SCAN": -23.5, "PBEsol": -20.8}, "core's_part_of_a_in_HSE06_MHz": 0.97, "axial_b_MHz": {"HSE06": -1.84, "DD-PBE0": -1.92, "r²SCAN": -2.13, "PBEsol": -1.66}, "principal_values_in_HSE06_MHz": [-23.7, -18.2, -18.2], "axis_of_b_in_HSE06": "0.03 0.65 0.76", "quadrupole_coupling_eQVzz/h_MHz": {"HSE06": -5.51, "DD-PBE0": -5.6, "r²SCAN": -5.27, "PBEsol": -5.21}, "η_in_HSE06": 0.21}, {"nucleus": "¹⁷O", "count": 1, "place_Å": "-3.25 -0.16 0.63", "from_the_nearest_atom_with_the_most_spin_Å": 3.31, "neighbours": "2 Si at 1.60 to 1.64 Å", "spin_on_each_atom": {"HSE06": 0.028, "DD-PBE0": 0.029, "r²SCAN": 0.028, "PBEsol": 0.027}, "spin_in_its_sphere_in_HSE06": {"s": 0.002, "p": 0.005}, "isotropic_a_MHz": {"HSE06": -16.1, "DD-PBE0": -15.9, "r²SCAN": -18.2, "PBEsol": -17.1}, "core's_part_of_a_in_HSE06_MHz": 0.51, "axial_b_MHz": {"HSE06": -1.27, "DD-PBE0": -1.34, "r²SCAN": -1.49, "PBEsol": -1.13}, "principal_values_in_HSE06_MHz": [-18.6, -14.9, -14.8], "axis_of_b_in_HSE06": "0.88 0.29 -0.37", "quadrupole_coupling_eQVzz/h_MHz": {"HSE06": -5.53, "DD-PBE0": -5.63, "r²SCAN": -5.3, "PBEsol": -5.25}, "η_in_HSE06": 0.18}, {"nucleus": "²⁹Si", "count": 1, "place_Å": "1.11 -2.57 -1.86", "from_the_nearest_atom_with_the_most_spin_Å": 3.37, "neighbours": "4 O at 1.57 to 1.63 Å", "spin_on_each_atom": {"HSE06": 0.003, "DD-PBE0": 0.003, "r²SCAN": 0.003, "PBEsol": 0.004}, "spin_in_its_sphere_in_HSE06": {"s": 0.002, "p": 0.002}, "isotropic_a_MHz": {"HSE06": -15.6, "DD-PBE0": -13.6, "r²SCAN": -15.9, "PBEsol": -19.7}, "axial_b_MHz": {"HSE06": -0.84, "DD-PBE0": -0.8, "r²SCAN": -0.82, "PBEsol": -0.9}, "principal_values_in_HSE06_MHz": [-17.3, -14.8, -14.7], "axis_of_b_in_HSE06": "-0.67 0.70 0.24"}], "agreement_between_methods": {"about": "Each is against HSE06. The overlap is 1 − Σ|s − s′|/Σ(|s| + |s′|) over all atoms, and is 1 where their spins are the same. The counts and the mean are over the shells above that have a principal value of 5 MHz or more in HSE06, and the mean is of the changes' sizes, in the principal value whose axis lies nearest to that of HSE06's largest.", "DD-PBE0": {"overlap_of_the_atoms'_spins": 0.98, "shells_with_the_same_sign_of_a": "8 of 8", "same_strongest_shell": true, "mean_change_in_the_largest_principal_value_percent": 4}, "r²SCAN": {"overlap_of_the_atoms'_spins": 0.99, "shells_with_the_same_sign_of_a": "8 of 8", "same_strongest_shell": true, "mean_change_in_the_largest_principal_value_percent": 6}, "PBEsol": {"overlap_of_the_atoms'_spins": 0.96, "shells_with_the_same_sign_of_a": "8 of 8", "same_strongest_shell": true, "mean_change_in_the_largest_principal_value_percent": 8}}, "host_crystal": {"space_group": "P3_221", "primitive_cell_Å": ["4.9192 0.0000 0.0000", "-2.4596 4.2602 0.0000", "0.0000 0.0000 5.4160"], "supercell_matrix": [[-2, 1, 0], [-2, -3, 0], [2, 1, 2]], "nearest_image_Å": 13}, "run_times": ["a rough start in PBEsol or PBEsol+U, an HSE06 relaxation, and the couplings in HSE06 and then in the three other methods, in VASP (144 atoms): 5,104 s on 16 vCPUs (AMD EPYC)."]}